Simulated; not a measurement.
{"formula": "Pd2AgAl3", "space_group": "P4/mmm", "property": "optical response and colour of a metal", "method": {"name": "r²SCAN", "program": "dft", "known_error": "In our tests on 21 metals, its reflectance near 633 nm missed the measured one by 4 percentage points in the median, but by 19 to 28 in copper, TiN and AuAl₂, and in an earlier test by 38 in VN."}, "notes": ["The spectrum is that of independent particles, without local fields or spin–orbit coupling. The free electrons' damping isn't calculated, but taken as 0.1 eV. The transitions between bands are smeared by 0.1 eV, and their lifetimes, which would smooth peaks and dips, are left out.", "A reflectance is a flat surface's at normal incidence, and the colour is that of its mirror reflection in daylight. They and ε are means over polarisations. The film is free-standing and has that mean ε, and the sunlight is AM1.5G. The sphere is far smaller than the wavelength, and a value for a range is a mean over photon energy. The dip is the lowest clear local minimum from 390 to 750 nm, and its place is only rough.", "The lowest plasmon is taken as the first energy at which ε₁ rises through zero with an ε₂ under 2, or under 5 if that zero is sharp. The strongest peak of energy loss can lie far higher. Over 8 eV ε₁ often grazes zero, so the plasmon can be many eV wide, and another zero could have counted. Its energy hasn't been tested against measurement."], "values": {"unscreened_plasma_energy_of_free_electrons_eV": 7.53, "least_unscreened_plasma_energy_over_polarisations_eV": 7.17, "polarisation_of_plasmon_and_onset": "none, as they are those of the mean ε", "lowest_plasmon_eV": 16.8, "interband_onset_eV": null, "reflectance_percent": {"450 nm": 52, "550 nm": 50, "633 nm": 47, "650 nm": 45}, "permittivity_at_633_nm": {"ε1": -0.33, "ε2": 13}, "dip_in_reflectance": {"wavelength_nm": 690, "reflectance_percent": 43}, "interband_ε2": {"0.5 eV": 33, "0.75 eV": 7.9, "1 eV": 3.9, "1.25 eV": 3.1, "1.5 eV": 2.9, "2 eV": 12, "3 eV": 11, "5 eV": 5.3}, "plasmonic_quality_−ε1/ε2_at_633_nm": 0.03, "colour_CIELAB": {"L*": 76, "a*": -2, "b*": -3, "C*": 3}, "sunlight_absorbed_by_an_opaque_piece_percent": 31, "daylight_through_a_10_nm_film_percent": 31, "width_of_hyperbolic_range_eV": 0.0, "absorption_of_a_small_sphere_in_water_um2_per_um3": {"400 to 700 nm": 20, "700 to 1350 nm": 7.5}, "mean_interband_ε2_from_800_to_2500_nm": 7.0}, "structure": {"cell": {"a": 3.082, "c": 9.356}, "sites": [["Pd", "2g", 0, 0, 0.3368], ["Ag", "1a", 0, 0, 0], ["Al", "1d", 0.5, 0.5, 0.5], ["Al", "2h", 0.5, 0.5, 0.1825]], "relaxed_in": "r²SCAN", "starting_structure": "a calculated one from the Alexandria database"}, "ground_state": {"method": "r²SCAN", "program": "dft", "energy_above_hull_meV_per_atom": 62, "magnetic_order": "none"}, "notes_on_the_results": {"notes": ["The free electrons' plasma energy is 7.53 eV (7.7 across c and 7.2 along c). The mean ε₁ first rises through zero at 5.66 eV, but with an ε₂ of 5.3 that is too damped to count as a plasmon. The lowest zero that is sharp, or has little loss, is the plasmon at 16.80 eV.", "Up to 8 eV, the mean ε₂ of the transitions between bands has a local peak of 14 at 2.4 eV. It is already over 1 at 0.3 eV, the lowest energy that is looked at, so no onset is given. A clear window, in which it stays under 1 just above the plasmon, is looked for only where the plasmon lies under 5 eV.", "Between 0.5 and 5 eV, a small sphere of it in water absorbs with its most prominent peak at 1.68 eV, where its cross-section for each volume is 30 μm² per μm³ and ε is −4.1 + 5.5i for the polarisation that absorbs most. By 5 eV that cross-section has risen further, to 80. The sphere's plasmon needs ε₁ near −3.5 and a small ε₂.", "From 6.05 eV to 6.61 eV, ε₁ is negative for one polarisation and positive for another, and that is the widest of several such stretches. But to count as hyperbolic it has to be larger in size than ε₂ in both, and no such range is 0.05 eV wide. Within that stretch it comes nearest at 6.44 eV, where ε is −0.39 + 5.3i across c and 0.38 + 5.1i along c."]}, "run_times": {"this_property": ["r²SCAN single point with independent-particle optics (6 atoms, 726 k-points, 363-point k-mesh for the optics, 71 bands, k·p interpolation between the k-points): 53 s on 4 vCPUs (AMD EPYC)."]}}